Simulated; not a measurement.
{"formula": "C2H3ClCuN", "space_group": "Pnma", "property": "dielectric response", "method": {"name": "r²SCAN perturbation theory for the field, and r²SCAN+rVV10 finite displacements for the vibrations, at 0 K", "program": "dft", "known_error": "In our tests against measurements, in r²SCAN, electronic permittivities under 5, in transition metals' compounds, were typically 10% off (4 crystals), but no tested crystal was molecular or hydrogen-bonded."}, "notes": ["Harmonic stretches of bonds to H lie several per cent above the real ones.", "Our six compounds of Cu had electronic permittivities 15 to 38% too high.", "The indices and the reflectance, at normal incidence, hold well below the gap and above the vibrations, and the polarisability is by Clausius and Mossotti's relation. A single permittivity is a mean over directions, and the single index and the reflectance follow from the mean electronic permittivity. The principal indices are listed lowest first, and the birefringence is their spread.", "Tensors have x along a and y in the plane of a and b, and a Born tensor is that of the atom at its site's listed position, with a row for each direction of the field. An element's sites are numbered in the structure's order.", "The listed frequencies are harmonic, at Γ and transverse, with each degenerate set given once, and a negative one is imaginary. Stability away from Γ wasn't calculated.", "The remaining notes are on the crystal's structure and ground state.", "r²SCAN binds monovalent Cu in halides too weakly against divalent Cu and the metal, by 0.3 to 0.5 eV for each Cu atom in our tests against measurement. So it makes the real CuCl, CuBr and CuI unstable, and halides with less Cu too stable.", "r²SCAN+rVV10 puts Cu's and Ag's filled d levels too high, so such a compound's gap is typically 0.6 to 1.1 eV too narrow, and can close."], "values": {"static_permittivity": null, "electronic_permittivity": 3.17, "ionic_permittivity": null, "refractive_index": 1.78, "principal_refractive_indices": [1.656, 1.704, 1.966], "birefringence": 0.31, "reflectance_below_the_gap": 0.079, "electronic_polarisability_Å3_per_formula_unit": 9.66, "static_permittivity_tensor": null, "electronic_permittivity_tensor": [[3.87, 0, 0], [0, 2.9, 0], [0, 0, 2.74]], "born_charges_e": [{"site": "Cu", "mean": 0.73, "tensor": [[0.18, 0, -0.06], [0, 1.22, 0], [-0.07, 0, 0.8]]}, {"site": "C1", "mean": -0.15, "tensor": [[-0.32, 0, 0.07], [0, -0.02, 0], [-0.04, 0, -0.12]]}, {"site": "C2", "mean": 0.14, "tensor": [[0.08, 0, 0.01], [0, 0.13, 0], [-0.04, 0, 0.22]]}, {"site": "N", "mean": -0.09, "tensor": [[0.62, 0, 0.3], [0, -0.49, 0], [0.32, 0, -0.41]]}, {"site": "H1", "mean": 0.13, "tensor": [[0.1, 0, 0.06], [0, 0.25, 0], [0.08, 0, 0.05]]}, {"site": "H2", "mean": 0.13, "tensor": [[0.08, 0.01, 0.04], [-0.03, 0.09, -0.06], [0.11, -0.07, 0.22]]}, {"site": "Cl", "mean": -1.02, "tensor": [[-0.81, 0, -0.01], [0, -1.27, 0], [-0.09, 0, -0.99]]}], "infrared_active_frequencies_cm-1": [-160, 29, 49, 67, 107, 117, 132, 160, 169, 170, 183, 186, 200, 205, 323, 325, 372, 386, 386, 970, 971, 1007, 1021, 1023, 1372, 1375, 1389, 1456, 1459, 2298, 2300, 3034, 3034, 3116, 3116, 3123], "permittivity_that_each_adds": null, "other_optical_frequencies_cm-1": [-160, -159, -159, 27, 34, 38, 45, 49, 60, 62, 73, 101, 107, 111, 112, 114, 117, 119, 149, 167, 174, 182, 194, 195, 196, 230, 237, 326, 328, 372, 376, 376, 390, 391, 971, 975, 1006, 1006, 1007, 1024, 1026, 1368, 1379, 1389, 1390, 1390, 1455, 1461, 2299, 2300, 3034, 3034, 3116, 3116, 3123, 3123, 3123], "highest_polar_longitudinal_frequency_cm-1": 3123}, "structure": {"cell": {"a": 8.479, "b": 3.805, "c": 11.948}, "sites": [["Cu", "4c", 0.1189, 0.25, 0.0618], ["C", "4c", 0.1307, 0.25, 0.3564], ["C", "4c", 0.4653, 0.25, 0.1171], ["N", "4c", 0.3329, 0.25, 0.094], ["H", "4c", 0.2009, 0.25, 0.4331], ["H", "8d", 0.1606, 0.0195, 0.3067], ["Cl", "4c", 0.0231, 0.25, 0.874]], "relaxed_in": "r²SCAN+rVV10", "starting_structure": "a measured one from the Crystallography Open Database"}, "ground_state": {"method": "r²SCAN+rVV10", "program": "dft", "energy_above_hull_meV_per_atom": 254, "magnetic_order": "none"}, "notes_on_the_results": {"notes": ["The static permittivity is too unsure to count as a result. A vibration at Γ is imaginary, at 160i cm⁻¹, so in r²SCAN+rVV10 the crystal would distort, unless zero-point motion or heat holds it. The ions' response holds only at a minimum. Moving the atoms along the vibration at 160i cm⁻¹ would lower the space group to Pna2_1. From the electrons and the real vibrations alone, the static permittivity would be 4.34 along a, 6.34 along b and 4.10 along c, with a mean of 4.93.", "The lowest optical vibration's kinetic energy is 96% H, and the highest one's 91% H.", "By site, the lowest vibration's kinetic energy is 72% H2 and 25% H1.", "The structure's symmetry forbids piezoelectricity.", "The remaining notes are on the crystal's structure and ground state.", "Its volume ends 8% smaller than in the measured structure from which it began. The calculation leaves out thermal and zero-point expansion."]}, "run_times": {"this_property": ["r²SCAN+rVV10 finite-difference Γ-point phonons with their ground state (32 atoms, 24 k-points): 3.2 min on 16 vCPUs (Intel Xeon).", "r²SCAN DFPT permittivity and Born charges with their ground state (32 atoms, 24 k-points, further k-points of its own for the field's response): 34 s on 16 vCPUs (Intel Xeon).", "Together these used 60 vCPU-minutes."]}}